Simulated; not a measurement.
{"formula": "LiGaSi", "space_group": "F-43m", "property": "infrared spectrum", "method": {"name": "r²SCAN, from the harmonic vibrations at Γ and the Born charges", "program": "dft", "known_error": "In our tests of r²SCAN on 200 measured infrared and Raman lines of 41 crystals, half of the frequencies were within 1.6% and nine in ten within 7%, soft ones worst, but no intensity was compared with a measurement."}, "notes": ["By symmetry, the optical modes are 2T2, seen in both Raman and infrared spectra.", "Only a few kinds of bond are examined in naming a mode's motion, so it may also stretch others.", "The lines are at their harmonic, transverse frequencies. Stability away from Γ wasn't calculated. Intensities are areas, averaged over directions and for a mole of the formula as it's written. A relative one has the largest as 100. Only the main shares of the kinetic energy are given.", "The remaining notes are on the crystal's structure and ground state.", "A real form can lie above another if it is made at high pressure or temperature. DFT can also misrank two forms, as r²SCAN puts rutile above anatase, and hcp Co above bcc."], "caution": "The crystal's structure or ground state is in some doubt; see the notes after the results.", "values": {"infrared_active_lines": 2, "strongest_line_cm-1": 326, "its_intensity_km_per_mol": 473, "total_intensity_km_per_mol": 759, "highest_polar_longitudinal_frequency_cm-1": 349, "lines": [{"frequency_cm-1": 326, "symmetry": "T2", "relative_intensity": 100, "raman_active": true, "kinetic_energy": "Si 69%, Ga 17%", "motion": "stretches Ga–Si"}, {"frequency_cm-1": 329, "symmetry": "T2", "relative_intensity": 60, "raman_active": true, "kinetic_energy": "Li 80%, Ga 16%"}]}, "structure": {"cell": {"a": 5.828}, "sites": [["Li", "4a", 0, 0, 0], ["Ga", "4c", 0.25, 0.25, 0.25], ["Si", "4b", 0.5, 0.5, 0.5]], "relaxed_in": "r²SCAN", "starting_structure": "a calculated one from the Materials Project"}, "ground_state": {"method": "r²SCAN", "program": "dft", "energy_above_hull_meV_per_atom": 44, "magnetic_order": "none"}, "notes_on_the_results": {"notes": ["The Born charges, as means over directions and each element's atoms, are 1.13 for Li, 0.32 for Ga and −1.45 for Si. A flat surface's strongest phonon polariton, at which the permittivity is −1, lies at 348 cm⁻¹.", "The remaining notes are on the crystal's structure and ground state.", "Another structure of this formula, one built by analogy with a form of LiGaGe, in space group P6_3mc, lies 37 meV per atom below the crystal.", "In r²SCAN, a gap as narrow as this crystal's is often half the real one, or less."]}, "run_times": {"this_property": ["r²SCAN DFPT Γ-point phonons, permittivity and Born charges with their ground state (3 atoms, 7×7×7 k-mesh, 12×12×12 k-mesh for the density and further k-points of its own for the field's response): 52 s on 4 vCPUs (Intel Xeon)."]}}